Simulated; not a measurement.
{"formula": "Ca2Pt3Ga4Ge", "space_group": "P-4m2", "property": "electric field gradients and quadrupole couplings", "method": {"name": "r²SCAN", "program": "dft", "known_error": "These runs use's own PAW data, which differ from the ground state's."}, "notes": ["The gradients are for atoms at rest. Vzz is the tensor's principal value of largest size. A coupling is the size of eQVzz/h, for the isotope's tabulated quadrupole moment Q (Stone, IAEA, INDC(NDS)-0833, 2021). A site's number counts its element's sites in the structure's order.", "Spin–orbit coupling is left out, which can move the gradients at and beside Pt. In our tests it moved some heavy elements' by next to nothing, and Bi's in Bi₂Se₃ by over half."], "caution": "Some of these results are doubtful; see the notes after them.", "structure": {"cell": {"a": 4.213, "c": 10.695}, "sites": [["Ca", "2g", 0, 0.5, 0.2504], ["Pt", "1a", 0, 0, 0], ["Pt", "2g", 0, 0.5, 0.6307], ["Ga", "1c", 0.5, 0.5, 0.5], ["Ga", "1d", 0, 0, 0.5], ["Ga", "2g", 0, 0.5, 0.8612], ["Ge", "1b", 0.5, 0.5, 0]], "relaxed_in": "r²SCAN", "starting_structure": "a calculated one from the Alexandria database"}, "values": {"sites": {"Ca": {"Vzz_1e21_V_per_m2": 1.58, "asymmetry": 0.4, "isotope": "43Ca", "quadrupole_coupling_size_MHz": 1.56, "highest_NQR_line_MHz": 0.328}, "Pt1": {"Vzz_1e21_V_per_m2": -4.82, "asymmetry": 0.0, "Vzz_axis": "along c"}, "Pt2": {"Vzz_1e21_V_per_m2": -10.9, "asymmetry": 0.31, "Vzz_axis": "along c (towards a neighbouring Ga)"}, "Ga1": {"Vzz_1e21_V_per_m2": -1.92, "asymmetry": 0.0, "isotope": "69Ga", "quadrupole_coupling_size_MHz": 7.92, "highest_NQR_line_MHz": 3.96}, "Ga2": {"Vzz_1e21_V_per_m2": -1.66, "asymmetry": 0.0, "isotope": "69Ga", "quadrupole_coupling_size_MHz": 6.88, "highest_NQR_line_MHz": 3.44}, "Ga3": {"Vzz_1e21_V_per_m2": 5.17, "asymmetry": 0.7, "isotope": "69Ga", "quadrupole_coupling_size_MHz": 21.4, "highest_NQR_line_MHz": 11.5}, "Ge": {"Vzz_1e21_V_per_m2": -10.7, "asymmetry": 0.0, "isotope": "73Ge", "quadrupole_coupling_size_MHz": 50.9, "highest_NQR_line_MHz": 8.49}}}, "ground_state": {"method": "r²SCAN", "program": "dft", "energy_above_hull_meV_per_atom": 50, "magnetic_order": "none"}, "notes_on_the_results": {"notes": ["At Pt1, a coarser mesh of k-points changes the gradient by 8%.", "By Löwdin's projections in the DFT code, Pt1's d orbitals hold 9.07 electrons, and dxy + dx²−y² − (dxz + dyz)/2 − dz² is +0.02, with z along the axis of Vzz; Pt2's d orbitals hold 9.05 electrons, and dxy + dx²−y² − (dxz + dyz)/2 − dz² is +0.03, with z along the axis of Vzz. These counts move charge from anions to cations, so they compare only between sites with like neighbours, and to about 0.03 electron. A positive imbalance makes Vzz more positive, but uneven p orbitals, which aren't counted, often outweigh it.", "The gradient at Pt1 and Pt2 is what is left of large parts that cancel.", "At Ca, Ga1, Ga2, Ga3 and Ge, a coarser mesh of k-points may change the gradient by up to a quarter, or by 0.04 × 10²¹ V/m² where it is small.", "We haven't compared a gradient at Pt1 and Pt2 with measurement, so the known error doesn't cover it."]}, "run_times": {"this_property": ["r²SCAN single point with electric field gradients (10 atoms, 2,000 k-points): 2.0 min on 4 vCPUs (Intel Xeon).", "r²SCAN single point with electric field gradients on a coarser k-mesh as a check (10 atoms, 968 k-points): 79 s on 4 vCPUs (Intel Xeon).", "r²SCAN single point (10 atoms, 432 k-points): 37 s on 4 vCPUs (AMD EPYC).", "Together these used 16 vCPU-minutes."]}}